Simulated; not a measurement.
{"formula": "La2Cu4AlGe3", "space_group": "P-4m2", "property": "electric field gradients and quadrupole couplings", "method": {"name": "r²SCAN", "program": "dft", "known_error": "In our tests on 74 crystals, 83 quadrupole couplings of various elements lay typically 10% from the measured ones, and within 25% four times in five, though small ones can be far off."}, "notes": ["The gradients are for atoms at rest. Vzz is the tensor's principal value of largest size. A coupling is the size of eQVzz/h, for the isotope's tabulated quadrupole moment Q (Stone, IAEA, INDC(NDS)-0833, 2021). A site's number counts its element's sites in the structure's order."], "caution": "Some of these results are doubtful; see the notes after them.", "values": {"sites": {"La": {"Vzz_1e21_V_per_m2": 6.33, "asymmetry": 0.8, "isotope": "139La", "quadrupole_coupling_size_MHz": 31.5, "highest_NQR_line_MHz": 6.29}, "Cu1": {"Vzz_1e21_V_per_m2": -0.76, "asymmetry": 0.0, "Vzz_axis": "along c", "isotope": "63Cu", "quadrupole_coupling_size_MHz": 4.06, "highest_NQR_line_MHz": 2.03}, "Cu2": {"Vzz_1e21_V_per_m2": -0.79, "asymmetry": 0.0, "Vzz_axis": "along c", "isotope": "63Cu", "quadrupole_coupling_size_MHz": 4.19, "highest_NQR_line_MHz": 2.1}, "Cu3": {"Vzz_1e21_V_per_m2": -0.38, "asymmetry": 0.28, "Vzz_axis": "along c (towards a neighbouring Ge)", "isotope": "63Cu", "quadrupole_coupling_size_MHz": 2.04, "highest_NQR_line_MHz": 1.03}, "Al": {"Vzz_1e21_V_per_m2": -3.1, "asymmetry": 0.0, "isotope": "27Al", "quadrupole_coupling_size_MHz": 11.0, "highest_NQR_line_MHz": 3.3}, "Ge1": {"Vzz_1e21_V_per_m2": -9.33, "asymmetry": 0.0, "isotope": "73Ge", "quadrupole_coupling_size_MHz": 44.2, "highest_NQR_line_MHz": 7.37}, "Ge2": {"Vzz_1e21_V_per_m2": 3.07, "asymmetry": 0.08, "isotope": "73Ge", "quadrupole_coupling_size_MHz": 14.5, "highest_NQR_line_MHz": 2.42}}}, "structure": {"cell": {"a": 4.196, "c": 10.261}, "sites": [["La", "2g", 0, 0.5, 0.242], ["Cu", "1a", 0, 0, 0], ["Cu", "1b", 0.5, 0.5, 0], ["Cu", "2g", 0, 0.5, 0.6321], ["Al", "1c", 0.5, 0.5, 0.5], ["Ge", "1d", 0, 0, 0.5], ["Ge", "2g", 0, 0.5, 0.8715]], "relaxed_in": "r²SCAN", "starting_structure": "a calculated one from the Alexandria database"}, "ground_state": {"method": "r²SCAN", "program": "dft", "energy_above_hull_meV_per_atom": 23, "magnetic_order": "none"}, "notes_on_the_results": {"notes": ["At Cu3, a coarser mesh of k-points changes the gradient by 11%.", "By Löwdin's projections, Cu1's d orbitals hold 9.69 electrons, and dxy + dx²−y² − (dxz + dyz)/2 − dz² is +0.02, with z along the axis of Vzz; Cu2's d orbitals hold 9.69 electrons, and dxy + dx²−y² − (dxz + dyz)/2 − dz² is +0.02, with z along the axis of Vzz; Cu3's d orbitals hold 9.68 electrons, and dxy + dx²−y² − (dxz + dyz)/2 − dz² is −0.01, with z along the axis of Vzz. These counts move charge from anions to cations, so they compare only between sites with like neighbours, and to about 0.03 electron. A positive imbalance makes Vzz more positive, but uneven p orbitals, which aren't counted, often outweigh it.", "At La, Al, Ge1 and Ge2, a coarser mesh of k-points may change the gradient by up to a quarter, or by 0.04 × 10²¹ V/m² where it is small.", "Where the asymmetry is near 1, Vzz's sign and axis say little."]}, "run_times": {"this_property": ["r²SCAN single point with electric field gradients (10 atoms, 2,250 k-points): 51 s on 16 vCPUs (AMD EPYC).", "r²SCAN single point with electric field gradients (10 atoms, 1,024 k-points): 61 s on 4 vCPUs (AMD EPYC).", "r²SCAN single point (10 atoms, 486 k-points): 45 s on 4 vCPUs (AMD EPYC).", "Together these used 21 vCPU-minutes."]}}